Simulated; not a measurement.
{"formula": "NaLaW2O8", "space_group": "I-4", "property": "Bader charges", "method": {"name": "r²SCAN, with Bader's analysis of the density", "program": "our DFT code", "known_error": "In our tests on over 100 crystals, our DFT code's and VASP's mean charges of an element differed by 0.01 e in the median, and by about 0.3 e at most, in perchlorates, where our DFT code's match a calculation with all the electrons."}, "notes": ["A Bader charge is not an oxidation state: in a salt it's usually smaller, and in an alloy it also counts how the atoms share the space.", "Our own script averages the atoms' charges, and gives any maximum of the density on a bond between two like atoms of a non-metal or metalloid to those atoms.", "The values leave out spin–orbit coupling.", "The remaining notes are on the crystal's structure and ground state.", "In a wide-gap oxide of Ti, V, Nb, Ta, Mo or W, the gap in r²SCAN is typically 0 to 15% below the measured edge of absorption, by our tests."], "values": {"mean_charges_e": {"Na": 0.91, "La": 2.3, "W": 2.99, "O": -1.15}, "mean_basin_volumes_Å3": {"Na": 8.6, "La": 17.8, "W": 10.2, "O": 14.9}}, "structure": {"cell": {"a": 5.362, "c": 11.568}, "sites": [["Na", "2a", 0, 0, 0], ["La", "2c", 0, 0.5, 0.25], ["W", "2b", 0, 0, 0.5], ["W", "2d", 0, 0.5, 0.75], ["O", "8g", 0.1449, 0.2344, 0.4132], ["O", "8g", 0.1498, 0.7375, 0.8333]], "relaxed_in": "r²SCAN", "starting_structure": "a calculated one from the Materials Project"}, "ground_state": {"method": "r²SCAN", "program": "our DFT code", "energy_above_hull_meV_per_atom": 0, "magnetic_order": "none"}, "run_times": {"this_property": ["Our DFT code, r²SCAN single point with Bader charges (12 atoms, 245 k-points): 39 s on 4 vCPUs (Intel Xeon)."]}}